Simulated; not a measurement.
{"formula": "ZnFeSiO4", "space_group": "Cmcm", "property": "magnetic ground state among collinear orders", "method": {"name": "r²SCAN+U (U = 2.5 eV on Fe)", "program": "dft", "known_error": "On oxides and halides with a U in our tests, it told rightly whether a magnet has a net moment or is an antiferromagnet in 158 of 184, missed measured ordered moments by 0.3 μB on average, and gave an order to 10 of 11 that really have none. Its competing phases and elements may have used any of our builds. Put on one zero, their energies agreed within 0.13 meV per atom in nine of ten, but about one magnetic run in fifty ended in another state."}, "notes": ["The moments are spins alone, and a site's is that within a sphere whose radius is about 0.4 of its atom's shortest bond.", "In our tests on oxides, the gap in r²SCAN with a U missed measured ones by 0.5 eV on average, and was about as often too wide as too narrow."], "caution": "Some of these results are doubtful; see the notes after them.", "structure": {"cell": {"a": 5.743, "b": 8.568, "c": 6.085}, "sites": [["Zn", "4c", 0, 0.3377, 0.25], ["Fe", "4a", 0, 0, 0], ["Si", "4c", 0, 0.6487, 0.25], ["O", "8f", 0, 0.24, 0.5335], ["O", "8g", 0.2234, 0.5276, 0.25]], "relaxed_in": "r²SCAN+U (U = 2.5 eV on Fe)", "starting_structure": "a calculated one from the Alexandria database"}, "values": {"magnetic_order": "antiferromagnetic", "kind_of_order_is_decided_in_this_method": true, "net_moment_μB_per_formula_unit": 0.0, "site_moments_μB": {"Fe": [3.47, -3.47]}, "list_of_orders": [{"order": "the ground state's order (spins opposed in all of the Fe–Fe pairs at 3.04 Å and none at 5.16 Å)", "energy_meV_per_magnetic_atom": -4.6}, {"order": "spins opposed in all of the Fe–Fe pairs at 3.04 Å and half at 5.16 Å", "energy_meV_per_magnetic_atom": -4.5}, {"order": "spins opposed in half of the Fe–Fe pairs at 3.04 Å and half at 5.16 Å", "energy_meV_per_magnetic_atom": -3.8}, {"order": "spins opposed in none of the Fe–Fe pairs at 3.04 Å and all at 5.16 Å", "energy_meV_per_magnetic_atom": -2.9}, {"order": "parallel spins", "energy_meV_per_magnetic_atom": 0}]}, "ground_state": {"method": "r²SCAN+U", "program": "dft", "energy_above_hull_meV_per_atom": 33}, "notes_on_the_results": {"notes": ["By their coarse meshes of k-points, the list's energies can be several meV off.", "Spins are opposed in all of the Fe–Fe pairs at 3.04 Å. The spins form alternating (001) layers, 3.0 Å apart.", "This is the lowest state found from ten collinear starts. The list's distances and energies, per Fe, are from rougher runs with fewer k-points, on the structure relaxed from parallel spins. With the full k-points, and relaxed only where that promised a gain, this state lies 4.6 meV per Fe below parallel spins. Relaxing this order promised next to no gain, so its structure is the one to which the parallel start relaxed. In rougher runs, whose k-points may differ, another magnetic order lies only 1.7 meV per Fe above the one that is given, and has a gap in r²SCAN+U that is about 0.4 eV narrower. The list leaves out further states, from −2.7 up.", "The electrons with a U may settle in several states, and this is the lowest that a search found in this cell."]}}